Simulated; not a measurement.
{"formula": "MnTi2S4", "space_group": "C2/m", "property": "relaxed structure and formation energy", "method": {"name": "r²SCAN", "program": "dft", "known_error": "On magnetic metals in our tests, it missed measured formation enthalpies by 0.08 eV per atom and volumes by 2% on average. Its competing phases and elements may have used any of our builds. Put on one zero, their energies agreed within 0.13 meV per atom in nine of ten, but about one magnetic run in fifty ended in another state."}, "notes": ["A learned potential took the relaxation's first steps, and DFT finished it. No distortion of lower symmetry was looked for, except any that an order of spins or orbitals brings, so the crystal may be unstable against one.", "The hull is built from a list of measured and predicted phases of these elements, in the same method. Most of those were relaxed by a learned potential and then loosely by DFT, which in a few left the potential's cell as it was.", "In our tests the cohesive energies of 22 transition metals missed by 0.4 eV per atom on average, and a compound carries its elements' errors in proportion.", "The states at the Fermi level are averaged over about 0.1 eV.", "A label such as S1 counts that element's sites, in the structure's order.", "The formation energy is relative to antiferromagnetic δ-Mn (lower in r²SCAN than its usual form), ω-Ti (lower in r²SCAN than its usual form) and orthorhombic S₈.", "Our list of phases has no other structure of this formula, so none was compared.", "Without a U, r²SCAN can turn an insulating sulfide or selenide with moments into a metal, as r²SCAN did GaV₄S₈ in our tests, though most such metals had no gap in HSE06 either.", "r²SCAN can give a metal moments that are too large, or that the real one lacks, and can choose the wrong order."], "caution": "Some of these results are doubtful; see the notes after them.", "structure": {"cell": {"a": 13.341, "b": 3.479, "c": 6.051, "beta": 117.77}, "sites": [["Mn", "2a", 0, 0, 0], ["Ti", "4i", 0.2562, 0, 0.2312], ["S", "4i", 0.122, 0, 0.7889], ["S", "4i", 0.3642, 0, 0.7037]], "relaxed_in": "r²SCAN", "before_relaxation": {"source": "a calculated one from the Alexandria database", "space_group": "C2/m", "cell": {"a": 13.113, "b": 3.438, "c": 5.967, "beta": 116.83}, "sites": [["Mn", "2a", 0, 0, 0], ["Ti", "4i", 0.2528, 0, 0.2371], ["S", "4i", 0.1223, 0, 0.7903], ["S", "4i", 0.3714, 0, 0.704]]}}, "values": {"formation_energy_eV_per_atom": -1.487, "energy_above_hull_meV_per_atom": 5, "cohesive_energy_eV_per_atom": 4.97, "band_gap_eV": 0.0, "states_at_fermi_level_per_eV_per_atom": 0.25, "unenhanced_sommerfeld_coefficient_mJ_per_K2_per_mol_of_atoms": 0.58, "density_g_per_cm3": 3.73, "volume_Å3_per_atom": 17.75, "magnetic_order": "ferrimagnetic", "kind_of_order_is_decided_in_this_method": false, "net_moment_μB_per_formula_unit": 3.03, "dimensions_of_bonding": 3, "is_polar": false, "nearest_neighbours_Å": {"Ti–S": 2.42, "Mn–S": 2.49}, "neighbours": {"Mn": "6 S (2 at 2.49 and 4 at 2.55 Å) and 2 Ti at 3.03 Å [MnS₆ octahedron, angles 86 to 94°]", "Ti": "6 S at 2.42 to 2.53 Å, 1 Mn at 3.03 Å and 2 Ti at 3.23 Å [TiS₆ octahedron, angles 84 to 96°]", "S1": "3 Ti (2 at 2.42 and 1 at 2.43 Å) and 1 Mn at 2.49 Å", "S2": "3 Ti (2 at 2.52 and 1 at 2.53 Å) and 2 Mn at 2.55 Å"}, "shortest_distances_of_other_pairs_Å": {"Mn–Mn": 3.48}, "lowest_mixture_of_other_formulas": [{"formula": "Ti2S3", "space_group": "Cc", "share_of_atoms": 0.714, "formation_energy_eV_per_atom": -1.641, "structure_is_by_analogy": true}, {"formula": "MnS", "space_group": "F-43m", "share_of_atoms": 0.286, "formation_energy_eV_per_atom": -1.12, "structure_is_from": "the Materials Project"}], "energy_above_that_mixture_meV_per_atom": 5}, "notes_on_the_results": {"notes": ["Through its 6 S, Mn shares faces with 2 Ti, edges with 2 Mn, and corners with 12 Ti. Through its 6 S, Ti shares a face with 1 Mn, edges with 6 Ti, and corners with 6 Mn.", "The MnS in the mixture lies 45 meV per atom below its usual form, which is in space group Fm-3m (COD 9008675).", "The relaxed crystal is itself among the listed phases, one built by analogy.", "The magnetic order is undecided, since the lowest states are too close to rank with confidence.", "It has no gap, as the valence and conduction bands overlap, by at least 0.33 eV."]}, "run_times": {"relaxation_and_ground_state": ["The learned potential PET-OMat, first guess at the structure, which DFT may not use (7 atoms): 15 s on 4 vCPUs (Intel Xeon).", "r²SCAN single point, 2 runs (7 atoms, spin-polarised): 27 s (80 k-points) and 3.8 min (240 k-points, light settings) on 4 vCPUs (Intel Xeon).", "r²SCAN relaxation, 3 runs (spin-polarised): from 14 s (7 atoms, 384 k-points, 7 steps) to 29 s (14 atoms, 225 k-points, 7 steps) on 16 vCPUs, summing to 67 s.", "r²SCAN single point, 2 runs (7 atoms, spin-polarised, light settings): 18 s (288 k-points) and 21 s (240 k-points) on 4 vCPUs (Intel Xeon).", "r²SCAN single point, 13 runs (spin-polarised): from 5 s (14 atoms, 120 k-points, light settings) to 53 s (28 atoms, 192 k-points) on 16 vCPUs, summing to 3.0 min.", "r²SCAN single point with band energies, 5 runs (7 atoms, 768 k-points, spin-polarised): from 7 s (bands at 10 k-points) to 14 s (bands at 483 k-points) on 16 vCPUs, summing to 55 s.", "Together these used 1.7 vCPU-hours."]}}